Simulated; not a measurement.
{"formula": "BiOBr", "space_group": "P4/nmm", "property": "relaxed structure and ground state", "method": {"name": "rVV10", "program": "VASP 6.6.1", "in_general": "The crystal is relaxed with density functional theory in VASP, a plane-wave PAW code, using rVV10, a nonlocal van der Waals functional, with spin. DFT starts from a learned potential's guess (PET-MAD or PET-OMat) where that lies near the starting structure, and from the starting structure too where the guess goes far. A few collinear magnetic orders are tried wherever a moment survives, and the relaxation keeps the starting symmetry unless such an order lowers it. All this is at 0 K, for perfectly ordered crystals, without zero-point energy, spin–orbit coupling or a Hubbard U. VASP gives the energies, forces and stresses, and our own optimiser moves the atoms and the cell, with the stress corrected for the finite cutoff.", "caveats": ["Spin–orbit coupling, which is left out, may narrow this gap. In our tests on 266 insulators with bismuth, pooled over methods from PBE and r²SCAN to hybrids and G₀W₀, it took 0.45 eV off the gap in the median, and up to 1.7."]}, "structure": {"origin_choice": 2, "cell": {"a": 3.988, "c": 8.237}, "sites": [["Bi", "2c", 0.25, 0.25, 0.1546], ["O", "2a", 0.75, 0.25, 0], ["Br", "2c", 0.25, 0.25, 0.653]], "relaxed_in": "rVV10", "starting_structure": "a measured one from the Crystallography Open Database", "before_relaxation": {"space_group": "P4/nmm", "origin_choice": 2, "cell": {"a": 3.916, "c": 8.077}, "sites": [["Bi", "2c", 0.25, 0.25, 0.154], ["O", "2a", 0.75, 0.25, 0], ["Br", "2c", 0.25, 0.25, 0.653]]}}, "values": {"volume_Å3_per_atom": 21.84, "density_g_per_cm3": 7.73, "formation_energy_eV_per_atom": -1.237, "band_gap_eV": 2.04, "least_direct_gap_eV": 2.19, "magnetic_order": "none"}, "measured": ["Measured at an unlisted temperature: a = 3.916 Å and c = 8.077 Å (Wyckoff, Crystal Structures, volume 1, 1963; COD 9009161). The relaxed volume is 5.8% larger. In the measured cell, the relaxed fractional coordinates put every atom within 0.01 Å of its measured place."], "notes_on_the_results": {"notes": ["Relaxed BiOBr: space group P4/nmm, 6 atoms in the primitive cell, 21.84 Å³ per atom, 7.73 g/cm³", "Neighbours: Bi has 4 O at 2.37 Å and 4 Br at 3.24 Å [BiO₄Br₄ square antiprism]. O has 4 Bi at 2.37 Å. Br has 4 Bi at 3.24 Å. The shortest Bi–Bi distance is 3.80 Å.", "The strongest bonds, judged by their lengths, form layers, and the shortest contact between those is Br–Br at 3.78 Å.", "Formation energy: −1.237 eV per atom, from rhombohedral Bi (space group R-3m), O₂ molecules and solid Br₂ (space group Cmce).", "Magnetism: no moments survive from a start with parallel spins.", "Band gap (rVV10): 2.04 eV, indirect, from a point near k = (0.42, 0, 0.5) to a point near k = (0, 0, 0.39). The least direct gap is 2.19 eV, at Z. Spin–orbit coupling, which is left out, may narrow this gap. In our tests on 266 insulators with bismuth, pooled over methods from PBE and r²SCAN to hybrids and G₀W₀, it took 0.45 eV off the gap in the median, and up to 1.7. Here k is in the reciprocal axes of the conventional cell."]}, "run_times": {"this_calculation": ["VASP, rVV10 single point (6 atoms, 75 k-points, spin-polarised, light settings): 26 s on 16 vCPUs (Intel Xeon).", "The learned potential PET-OMat, finite-difference Hessian to precondition DFT's relaxation, 2 runs (6 atoms): 11 to 14 s each on 4 vCPUs (AMD EPYC).", "VASP, rVV10 relaxation, 2 runs (6 atoms): 61 s (75 k-points, 4 steps) and 84 s (144 k-points, 3 steps) on 16 vCPUs.", "VASP, rVV10 single point with band energies (6 atoms, 64 k-points, bands at 105 k-points): 78 s on 16 vCPUs (AMD EPYC).", "Together these used 68 vCPU-minutes."]}}